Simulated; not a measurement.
{"film": "RuSi", "face": "CsCl-type RuSi(110)", "precursor": "RuO4", "co_reactants": ["SiH3CH3"], "about": "A calculated cycle of thermal atomic layer deposition (ALD), in growth on one face of the film itself, so it says nothing of nucleation on another material. Its values are calculated, and use a measurement only where they say so. The precursor and the process may never have been tried, and volatility wasn't calculated. * marks an adsorbed species, (g) a gas and (s) a solid. Formulas show which atoms are joined, and no multiple bonds.", "caveat": "In rev-vdW-DF2's tests of this slab with Cl, CO and an adatom, a finer k-mesh than the energies' moved an energy of adsorption by up to 0.03 eV (1.5%), a wider cell (where the site was the same) by 0.02 eV (1.1%), and more held layers by 0.04 eV (2.2%), where the percentages are of those energies' mean size. The film is taken to be this form of the crystal, though it may grow in another, or be amorphous.", "conditions": "RuO4 at 10 Pa for 2 s, then SiH3CH3 at 100 Pa for 10 s, each followed by 5 s in vacuum.", "method": {"slab": "The slab was cut from the crystal at rev-vdW-DF2's lattice (a = 2.931 Å), and is 6.3 Å thick, with its lowest 50% of atoms held and Ru and Si outermost. In rev-vdW-DF2 it had the lowest surface energy of 8 endings of 5 low-index faces that aren't polar, each in its smallest cell, at chemical potentials midway between those of the film's equilibria with its two neighbouring solids.", "dft": "Plane-wave PAW DFT in our DFT code. Each adsorbed fragment and each step was calculated alone on a slab about 11 to 14 Å wide. Learned potentials proposed poses and paths, and rev-vdW-DF2 gave the structures and the adsorbates' harmonic vibrations. r²SCAN+rVV10, optB88-vdW and RPBE are single points on those. optB88-vdW is close kin to rev-vdW-DF2, so their agreement shows little. RPBE has no dispersion, and can leave a molecule unbound on those structures, which acts as a false barrier to its landing, so its kinetics means little for bulky precursors.", "network": "The steps were listed by rule: the loss of each ligand, the scissions of small fragments, chosen transfers of H and of ligands, and the ways to volatile products. A step outside that list may be faster. A metal complex or silane that any of our cycles doses is taken only in the pose in which it lands, even where a step makes it on the face. Some have a form that is lower by 0.2 to about 2 eV, so such a step can be far too slow. No step here joins C* to C2*, which can matter. ", "rates": "Harmonic transition-state theory, on the adsorbates' own modes less a saddle's lowest, with those under 50 cm⁻¹ raised to that, and ideal gases with their full entropy. There's no tunnelling, and equivalent paths count once. Diffusion and a molecule's landing in its adsorbed state are assumed to have no barrier. An atom joins or leaves a solid, with no barrier, as a bare adatom. On a flat face a lone one usually lies well above the solid, so the last ligand may leave more easily at a real step or island. A metal atom can also do so with one of the face's O, as at a kink, and in a further run with one halogen. Either can give etching, which may or may not be real. Where DFT's layers of a compound film's own elements, or of Al or Zn, gather into islands, atoms also pass straight between those and the solids, which can speed etching as well as growth, though a step's values are a lone adatom's. Other atoms first have to leave theirs.", "simulation": "Our own mean-field rate equations, with 15 sites a nm² and nothing fitted to measurements, ran from the clean face for up to 100 cycles. Residues can go on building up for thousands, so even a growth that isn't marked as still changing may later fall, or stop. By-products never return, one with a metal, Si or B but no C or H leaves no faster than its vapour pressure in that functional allows (where it isn't also a reactant, and the calculated solids and 100 Pa of O2 can make it up; RPBE's is often many powers of ten above the others', and can give false etching), and the face keeps its structure. In a cycle, residues stay on top and block the face, and a solid that their chemical potentials favour is only noted. The precursor was also run by itself, on the steps that all its cycles on this face share, and once more with its metal's carbides, nitrides, oxides and phosphides free to grow and one atomic layer of the film within reach. Any carbon of its own can also become graphite, with no barrier, in a third such run, and in no other. In those three its own O, and its N except on a nitride, are crowded as its other fragments are. No other solid has a surface of its own, so the model can miss the growth of an oxide that ends a real window. The cycles ended sooner only where they repeated exactly, or were very slow to integrate. Any others are marked as still changing if their deposit varied by over 5% plus 0.005 atoms a nm² in the last 30, unless they swing. A swing's mean can depend on the time steps. The metal and each calculated compound of the film's two elements can grow, with no barrier to nucleation or to mixing, though a bare metal atom reaches a compound only through its pure solid, and one atomic layer of the earlier film can react in each cycle, or in the whole of a reactant's run by itself. Many windows rest on that depth. Si or B that nothing takes up stays adsorbed, so its dose limits itself by assumption. Bare foreign adatoms that are under 1e-20 a site name no solid, unless the face also holds islands of them, or bare carbon chains.", "crowding": "A fragment's binding weakens as in DFT's layers of it, or of one with the same two or more atoms other than H, and steeply beyond the densest, which a small cell can make too sharp for a large ligand. Any other, and NH3, is raised by the layer's spreading pressure times its van der Waals footprint, and if it's volatile by at most its binding. Any attraction in DFT's layers is left out, unless single atoms gather into islands. A gas with a calculated vapour pressure counts as volatile above 1e-4 Pa, a sharp switch that can itself start or stop the growth. Only this cycle's own layers lend their curves, so another cycle on this face may crowd the same fragment differently. A molecule that may lie on top of the layer takes almost no room, so one that evaporates slowly can pile up past a layer. A metal complex's saddle is raised as its reactants are, and any other by the mean of its two sides. There are no hydrogen bonds between unlike species, so NH3 and H2O are hindered too much. In 5678 of our rev-vdW-DF2 calculations of a fragment or a saddle in a layer of another, made after this rule was chosen, the mean rise was 0.52 eV, and 0.80 eV by this rule, whose mean error was 0.50 eV (77% of the rises' mean size). 40% of those layers were of O, CO, Cl or F, and 75% on pure metals. A full layer can jam, since a step's products need their whole size in it, which can give a false lack of growth. Growth can be very sensitive to those sizes: making one residue 7% smaller cut one cycle's a hundredfold, and giving fragments that differ only in H their own sizes, in place of one, moved some onsets by over 200 K, in several functionals alike. The model also assumes that H crowds only H, that bare metal atoms crowd only each other, that a co-reactant's own O, N, halogen, Si, B, Al or Zn species crowd only each other (but for O beside a halide or oxide precursor), and that all the rest crowd each other. In DFT's layers those groups do crowd each other. The assumption stands in for a real layer's defects and for reactions on top of it, so the groups' amounts can add up to more than a real face holds. One further run has a single group."}, "checks_against_measurements": ["This model missed our pass mark against published processes (70% of each outcome right, and temperatures within 50 K, better than guessing their median and 75% in order). So did an earlier version, whose cases guided its changes. It ran at its own doses, on flat faces, and is fitted to no case, but wasn't built blind to any. Growth counted, self-limited or not, at any temperature that the paper tried, unless one foreign solid stayed favoured. The figures are rev-vdW-DF2's. Its new cases are too few for a pass. Of 6 processes that grew the metal, it grew it in 3, but all of those are just old cases with one more dose. In 6 that grew an oxide or a nitride, it grew no metal, but nothing else either. For 7 precursors, its temperatures of decomposition were a mean 219 K from the published ones (42% of the absolute temperature; +162 K with its sign), or 120 K (23%; +40 K) if their carbon can become graphite, against 85 K for guessing their median. Many of the published ones are only upper bounds, and one is disputed. On the old cases, which are no test of the changes, it grew the metal in 19 of the 24 that did (RPBE in 4, and rev-vdW-DF2 in 2 if every adsorbate crowds every other), and wrongly in 3 of the 11 that didn't. It was off by 78 K (16%; +58 K) in 18 lowest reported temperatures of growth, against 47 K for guessing, and by 267 K (50%; +255 K) in 8 of decomposition, or 126 K (24%; +37 K) with graphite, against 86 K. Temperatures outside 50 to 650 °C count as those ends, and without graphite 9 of the 15 precursors didn't decompose below 650 °C. Most of the processes that grew the metal burn the ligands of Ru, Rh or Ir, and none confirms the model's growth from a chloride, or of a silicide or an aluminide.", "Against the tabulated enthalpies of 26 whole reactions of 12 precursors (halides, carbonyls and RuO₄), for each molecule of precursor, the mean absolute error was 1.57 eV (47% of the mean size) in rev-vdW-DF2, 1.59 (47%) in r²SCAN+rVV10, 1.94 (57%) in optB88-vdW and 1.76 (52%) in RPBE. Every one was too far uphill in every method, so the methods' spread doesn't show this error. VASP repeated three of them in all but RPBE, and was a further 0.05 to 0.36 eV uphill (2% to 13% of the error). In rev-vdW-DF2, 93 differences between them of over 0.3 eV (5.1 on average) were 15% off, and 95% had the right sign. So rev-vdW-DF2 missed our pass mark (0.5 eV and 15%). For 3 that burn two precursors' ligands, the mean absolute error was 5.53 eV (8.9% of the mean size) in rev-vdW-DF2, 4.46 (7.1%) in r²SCAN+rVV10, 5.67 (9.1%) in optB88-vdW and 4.88 (7.8%) in RPBE. So rev-vdW-DF2 missed our pass mark (the same).", "Against 15 barriers of small molecules on Ru, Rh, Ir and NiAl, derived from measurements (three are those of functionals that match molecular beams, one of them RPBE), the mean absolute error was 0.41 eV (46% of the mean size) in rev-vdW-DF2, 0.50 (55%) in r²SCAN+rVV10, 0.35 (39%) in optB88-vdW and 0.16 (18%) in RPBE. On average rev-vdW-DF2 put the 7 from the gas 0.56 eV (77%) too low, the 5 splittings on the surface 0.29 eV (31%) too low and the 3 recombinations 0.28 eV (22%) too high. In rev-vdW-DF2, 29 differences between them of over 0.2 eV (0.87 on average) were 58% off, and 86% had the right sign. So rev-vdW-DF2 missed our pass mark (0.2 eV and 25%, with differences under 50% off and 85% right in sign). RPBE met it. Trends between faces are barely tested. No measured case had a halogen, a precursor or a large ligand, or was on Mo or a silicide.", "Against 9 binding energies of H, O and small molecules on Ru, Rh and Ir, derived from measurements, the mean absolute error was 0.33 eV (29% of the mean size) in rev-vdW-DF2, 0.49 (43%) in r²SCAN+rVV10, 0.33 (29%) in optB88-vdW and 0.29 (25%) in RPBE. In rev-vdW-DF2, all of them were too strong. RPBE's error is mostly that of NH₃ and two alkanes, which it binds too weakly or not at all. In rev-vdW-DF2, 7 differences between them of over 0.2 eV (0.61 on average) were 25% off, and 100% had the right sign. So rev-vdW-DF2 missed our pass mark (0.2 eV and 25%, with differences under 50% off and 85% right in sign). Trends between faces are barely tested. No measured case had a halogen, a precursor or a large ligand, or was on Mo or a compound."], "this_network": {"fragments": 53, "steps": {"with a saddle": 78, "with no saddle on their lowest proposed path": 2, "with an estimated top": 1, "left out for want of a value": 4}, "layers": 14, "species_left_out_for_want_of_a_value": ["RuO3*"], "left_out": ["RuO3(OH)* → RuO3* + OH*", "RuO3(OH)* + H* → RuO3* + H2O*", "RuO3* → RuO2* + O*", "RuO4* → RuO3* + O*"]}, "how_steps_are_given": "Each functional's list is the reaction energy and the barrier (electronic, in eV), and log10 of the rate constant per second at 200, 300 and 400 °C. All are for the bare face, and count from reactants that lie apart, so crowding changes them. A rate is the constant times each reactant's coverage, and a landing's is for one site at its dose's pressure. The bonds and the prefactor are rev-vdW-DF2's, and the prefactor goes with the electronic barrier at 300 °C. The lists of fastest steps rank only scissions, chosen transfers and desorption, and not additions or most other reverse steps, which may be faster.", "cycle": {"no_result": "The steps that have a value don't close into a cycle that gives only the film and gases."}, "competing_reactions": {"fastest_steps_of_each_reactant_and_ligand": {"RuO4*": [{"step": "RuO4* → RuO4(g)", "rev-vdW-DF2": [4.74, 4.74, -32.5, -23.8, -17.7], "r²SCAN+rVV10": [5.44, 5.44, -39.9, -29.9, -22.9], "optB88-vdW": [5.25, 5.25, -37.9, -28.3, -21.6], "RPBE": [3.15, 3.15, -15.5, -9.8, -5.8], "log10_prefactor": 17.9}], "SiH3CH3*": [{"step": "SiH3CH3* → SiH2CH3* + H*, with no saddle by assumption", "note": "Many starts of SiH3CH3* fell apart as they relaxed on the learned potential PET-MAD, so the simulation lets it split and rejoin with no saddle, beside any path that has one. DFT didn't test that.", "reaction_energy_eV": {"rev-vdW-DF2": 0.02, "r²SCAN+rVV10": 0.06, "optB88-vdW": -0.01, "RPBE": 0.04}}, {"step": "SiH3CH3* → SiH2CH3* + H*", "rev-vdW-DF2": [0.02, 0.36, 10.0, 10.6, 11.1], "r²SCAN+rVV10": [0.06, 0.45, 9.1, 9.9, 10.4], "optB88-vdW": [-0.01, 0.36, 10.0, 10.6, 11.1], "RPBE": [0.04, 0.4, 9.5, 10.2, 10.7], "bonds_at_the_saddle": "Si–H 3.26 Å", "log10_prefactor": 13.8}, {"step": "SiH3CH3* → SiH3CH3(g)", "rev-vdW-DF2": [1.65, 1.65, -0.8, 2.2, 4.2], "r²SCAN+rVV10": [1.86, 1.86, -3.0, 0.4, 2.7], "optB88-vdW": [1.47, 1.47, 1.2, 3.8, 5.6], "RPBE": [0.89, 0.89, 7.3, 8.9, 10.0], "log10_prefactor": 16.7}]}, "by_thermodynamics": {"about": "Each reactant's most favourable overall reaction by itself or with the film, whatever its rate, among the calculated solids and this network's gases, by rev-vdW-DF2's free energy at 300 °C.", "RuO4": {"reaction": "2 RuSi(s) + RuO4(g) → 2 SiO2(s) + 3 Ru(s)", "electronic energy, and free energy at 200, 300 and 400 °C with each gas at 1 bar, in eV": {"rev-vdW-DF2": [-11.73, -10.51, -10.29, -10.06], "r²SCAN+rVV10": [-12.92, -11.7, -11.47, -11.25], "optB88-vdW": [-12.42, -11.2, -10.97, -10.75], "RPBE": [-9.77, -8.55, -8.32, -8.1]}, "agreement": "The functionals agree on the sign at 300 °C, where they differ by up to 3.15 eV, or 31% of its mean size."}, "SiH3CH3": {"reaction": "2 RuSi(s) + SiH3CH3(g) → Ru2Si3(s) + H2(g) + CH4(g)", "electronic energy, and free energy at 200, 300 and 400 °C with each gas at 1 bar, in eV": {"rev-vdW-DF2": [-1.07, -1.46, -1.54, -1.63], "r²SCAN+rVV10": [-0.93, -1.32, -1.41, -1.49], "optB88-vdW": [-1.06, -1.45, -1.53, -1.62], "RPBE": [-0.89, -1.28, -1.36, -1.45]}, "agreement": "The functionals agree on the sign at 300 °C, where they differ by up to 0.18 eV, or 12% of its mean size."}}, "decomposition_in_the_gas": {"method": "Single points in Gaussian bases in our DFT code, on PBE0-D3(BJ) structures, for the single steps that a search with the learned potential OrbMol-v2 found likeliest. Saddles have transition-state theory's rates, and bonds that break without one a ceiling, from rejoining at every collision. The rates are for 10 Pa of the vapour in 100 Pa of N2, and are forward ones alone, so less is lost where the products rejoin. Surfaces, chains and routes of several steps aren't counted, and can be far faster. Against 5 measured rates of silanes' and aluminium alkyls' eliminations at high pressure, the rates were off by a mean factor of 18.1 in ωB97M-V, 19.8 in PBE0-D3(BJ) and 86.0 in r²SCAN-D4. As free-energy barriers, in ωB97M-V, 8 differences between them of over 0.2 eV (0.68 on average) were 29% off, and 100% had the right sign. So ωB97M-V missed our pass mark (tenfold, with differences under 50% off and 85% right in sign). No transition metal's rate was checked, nor the slowing at low pressure. These rates aren't in the simulation.", "RuO4": {"fastest_at_400_°C": "RuO4 → RuO3 + O", "doubts": ["Some of these results are doubtful; see the notes after them."], "log10 of a ceiling on the calculated channels' forward rate per second at 200, 300 and 400 °C": {"ωB97M-V": [-20.2, -14.3, -10.3], "PBE0-D3(BJ)": [-25.2, -18.4, -13.7], "r²SCAN-D4": [-33.4, -25.1, -19.3], "ωB97M(2)": [-27.5, -20.3, -15.3], "CCSD(T)": [-25.0, -18.2, -13.6]}, "notes_on_the_results": {"doubts": ["The total lacks RuO4 → RuO2 + O2, which has no rate but may be faster."]}}, "SiH3CH3": {"fastest_at_400_°C": "SiH3CH3 → SiHCH3 + H2", "doubts": ["This molecule is one of the check's. At 915 °C and high pressure, ωB97M-V's rate for single molecules is 1.8 times too slow."], "log10 of the calculated channels' forward rate per second at 200, 300 and 400 °C": {"ωB97M-V": [-14.1, -9.2, -5.7], "PBE0-D3(BJ)": [-12.9, -8.2, -4.9], "r²SCAN-D4": [-12.6, -7.9, -4.7], "ωB97M(2)": [-15.1, -10.0, -6.4], "CCSD(T)": [-14.6, -9.5, -6.0]}}}}, "simulated_growth": {"no_result": "Whether it grows is unknown, since a step or a species that a cycle may need has no value."}}